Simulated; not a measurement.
{"formula": "C", "crystal": "diamond", "space_group": "Fd-3m", "property": "how much a point defect lowers the lattice thermal conductivity", "of": {"defect": "Mg between the atoms", "charge": 0, "unpaired_electrons": 0, "masses_amu": {"Mg": 24.3}, "1e20_per_cm3_as_percent_of_the_atoms": 0.056}, "series": ["Defects between the atoms in diamond, at a charge of 0, as scatterers of heat", "Mg between the atoms in diamond, at each charge, as a scatterer of heat", "Mg between the atoms in different crystals, at a charge of 0, as a scatterer of heat"], "method": {"programs": "VASP 6.6.1 for the forces, phono3py 4.13 for three-phonon scattering and the Boltzmann equation, FourPhonon 1.3 for four-phonon scattering, and our own scripts for the sum over the three lowest branches, isotope scattering (by Tamura's formula), relaxations, force constants and T-matrix", "steps": ["The defect's spin and starting structure were taken from a separate search of ours in VASP, among several structures.", "It was relaxed in r²SCAN in supercells of 64 and 216 sites, and from r²SCAN's structure in HSE06 and in PBEsol in 64, each at that method's own lattice constants. Since one k-point can distort a defect in the small supercell, r²SCAN relaxed it there with 4 symmetric ones, and the force that one alone then leaves was taken out of the other two methods' relaxations. Its distances and stretching constants are given for the large supercell in r²SCAN, and for the small one in the other two.", "In each of those, force constants were calculated for the guest and its first neighbours, and for any far-moved or spin-bearing atoms and their neighbours, by moves of ±0.02 Å, with symmetry used for equivalent atoms. In r²SCAN's small supercell that was done for the nearest 14 atoms, out to about the second neighbours, and every method takes the outer ones' part from there. HSE06 and PBEsol take the change from the small supercell to the large one from r²SCAN. Further out, to about 7 Å, the change in the force constants comes from the defect's strain and the pure crystal's third-order constants.", "Each phonon's rate of scattering is the T-matrix's, which holds to all orders for one defect in an endless crystal (after Mingo and others, 2010). It's averaged over the defect's orientations, multiplied by the concentration, and added to the phonon's other rates. A rate that is given for a frequency is a weighted mean over the phonons within about 12% of it, each scaled to it as the fourth power (or within about 20% and as the square, for the pure crystal's). So near a sharp resonance it can be far from the rate at that very frequency. Mass and bonds interfere, so their separate parts don't add up to the whole. A resonance here is a frequency at which one scattering channel's phase shift rises through an odd multiple of π/2, where that channel scatters as strongly as it can. It may be sharp or very broad, and is counted only if the shift goes on by at least 0.1π before it falls back. The shifts are found with the crystal's spectrum smoothed over about 0.2% of its highest frequency, so a resonance that needs a sharper feature of that spectrum, such as a flat band's edge, isn't counted. In 200 tests on coarser grids of frequencies and wavevectors, 96% gave the same result within 3%. In the others the lowest resonance moved by up to 60%, or was found on only one grid.", "The pure crystal was relaxed in each method, at 0 K and with no thermal expansion. HSE06's was relaxed in r²SCAN with the hybrid's change in the forces and stress added, as found in a supercell of 64 atoms.", "Its harmonic force constants come from moving each atom by ±0.02 Å, in r²SCAN in a supercell of 216 atoms. HSE06's and PBEsol's are those, plus the method's own difference from r²SCAN in 64 atoms. Each supercell has one k-point, away from Γ, and a cutoff of 420 eV.", "Its third- and fourth-order constants were fitted to the forces in small, randomly shaken supercells, in r²SCAN and in PBEsol. HSE06 has no fit of its own. It takes r²SCAN's, with the third order multiplied by 1.06, the ratio of the two methods' cubic forces in one shaken supercell.", "The conductivity is the lattice's alone, with three-phonon, four-phonon and natural isotope scattering, and is a mean over directions unless one is named. Relaxation times were summed over a mesh of 29,791 wavevectors, except in the three lowest branches, which our own script summed over 6,000 distinct ones that crowd towards Γ. There the three- and four-phonon rates are interpolated, with the three-phonon ones near Γ calculated on meshes two and four times as fine. For longer waves than were calculated, both are taken to fall as the square of the frequency. What the full solution of the Boltzmann equation adds to the relaxation times' result was taken from a mesh of 9,261 wavevectors, and the tunnelling between branches was added."], "known_error": "This method missed our pass mark against measurements at 300 K. For 11 impurities that give few free carriers, r²SCAN's added thermal resistivity is typically off by a factor of 1.6, either way, where the mark was 1.5. The worst three are off by 2.5 to 3, and the conductivity itself typically by 22%. Of 21 pairs of their samples that differ clearly, 15 are in the right order. A twelfth impurity gave no result. No interstitial is in that check. The change in the force constants is cut off beyond the nearest atoms, in every method alike. Against r²SCAN's own forces for a frozen sound wave, on ten dopants, that put the bonds' part of the scattering off by about 10% in the middle of the acoustic band, and by a typical factor of 1.5 (2.7 at worst) at the lowest frequencies tested, either way. Against published calculations of 12 defects, r²SCAN's added resistivity is within 40% for nine. For three shallow dopants it's about two to four times smaller than theirs, which we haven't explained."}, "results": {"r²SCAN": {"mean_conductivity_at_300_K_W_per_m_K": {"pure": 2250, "1e17 per cm³": 2230, "1e18 per cm³": 2020, "1e19 per cm³": 1190, "1e20 per cm³": 413, "1e21 per cm³": 142}, "defects_per_cm3_that_lower_it_by": {"a tenth": 9.9e+17, "half": 1.2e+19}, "with_1e20_defects_per_cm3": {"fall_at_300_K_percent": 82, "added_thermal_resistivity_at_300_K_m_K_per_kW": 2.0, "conductivity_at_300_K_with_part_of_the_scattering_W_per_m_K": {"the change of the bonds alone, as if the guest had no mass": 455}, "other_conductivities_W_per_m_K": {"at 200 K": {"pure": 4770, "with_defects": 787}, "at 400 K": {"pure": 1540, "with_defects": 335}, "at 600 K": {"pure": 964, "with_defects": 295}, "with boundaries that limit free paths to 20 nm, at 300 K": {"pure": 77.9, "with_defects": 53.6}, "with boundaries that limit free paths to 100 nm, at 300 K": {"pure": 314, "with_defects": 117}, "with boundaries that limit free paths to 1000 nm, at 300 K": {"pure": 1220, "with_defects": 196}}, "below_which_half_of_the_heat_is_carried_by_relaxation_times_at_300_K": {"frequency_THz": {"pure": 14}, "free_path_nm": {"pure": 500}}, "mean_scattering_rates_of_phonons_at_300_K_per_ns": {"4 THz": {"by_the_defects": 2.2, "by_their_bonds_alone": 1.7, "in_the_pure_crystal": 4.3}, "6 THz": {"by_the_defects": 23, "by_their_bonds_alone": 11, "in_the_pure_crystal": 8.7}, "8 THz": {"by_the_defects": 300, "by_their_bonds_alone": 53, "in_the_pure_crystal": 13}, "12 THz": {"by_the_defects": 280, "by_their_bonds_alone": 270, "in_the_pure_crystal": 19}, "16 THz": {"by_the_defects": 240, "by_their_bonds_alone": 270, "in_the_pure_crystal": 21}, "24 THz": {"by_the_defects": 200, "by_their_bonds_alone": 210, "in_the_pure_crystal": 40}}}, "lowest_resonance": {"frequency_THz": 8.2}, "the_guest's_neighbours": [{"to": "1 C", "distance_Å": 1.72, "stretching_constant_eV_per_Å2": 32.0}, {"to": "1 C", "distance_Å": 1.75, "stretching_constant_eV_per_Å2": 29.8}, {"to": "1 C", "distance_Å": 1.81, "stretching_constant_eV_per_Å2": 24.0}, {"to": "2 C", "distance_Å": 1.83, "stretching_constant_eV_per_Å2": 21.1}, {"to": "2 C", "distance_Å": 1.92, "stretching_constant_eV_per_Å2": 14.4}, {"to": "2 C", "distance_Å": 1.96, "stretching_constant_eV_per_Å2": 12.4}], "principal_stiffnesses_against_moving_that_atom_alone_eV_per_Å2": {"Mg": [33.9, 42.7, 80.3]}}, "HSE06": {"mean_conductivity_at_300_K_W_per_m_K": {"pure": 2510, "1e17 per cm³": 2490, "1e18 per cm³": 2280, "1e19 per cm³": 1400, "1e20 per cm³": 510, "1e21 per cm³": 180}, "defects_per_cm3_that_lower_it_by": {"a tenth": 1.1e+18, "half": 1.3e+19}, "with_1e20_defects_per_cm3": {"fall_at_300_K_percent": 80, "added_thermal_resistivity_at_300_K_m_K_per_kW": 1.6, "conductivity_at_300_K_with_part_of_the_scattering_W_per_m_K": {"the change of the bonds alone, as if the guest had no mass": 582}, "other_conductivities_W_per_m_K": {"at 200 K": {"pure": 5440, "with_defects": 1000}, "at 400 K": {"pure": 1700, "with_defects": 401}, "at 600 K": {"pure": 1060, "with_defects": 343}, "with boundaries that limit free paths to 20 nm, at 300 K": {"pure": 79.3, "with_defects": 56.2}, "with boundaries that limit free paths to 100 nm, at 300 K": {"pure": 323, "with_defects": 128}, "with boundaries that limit free paths to 1000 nm, at 300 K": {"pure": 1300, "with_defects": 228}}, "below_which_half_of_the_heat_is_carried_by_relaxation_times_at_300_K": {"frequency_THz": {"pure": 14}, "free_path_nm": {"pure": 580}}, "mean_scattering_rates_of_phonons_at_300_K_per_ns": {"4 THz": {"by_the_defects": 1.3, "by_their_bonds_alone": 0.95, "in_the_pure_crystal": 3.3}, "6 THz": {"by_the_defects": 12, "by_their_bonds_alone": 5.9, "in_the_pure_crystal": 6.9}, "8 THz": {"by_the_defects": 160, "by_their_bonds_alone": 25, "in_the_pure_crystal": 11}, "12 THz": {"by_the_defects": 220, "by_their_bonds_alone": 160, "in_the_pure_crystal": 17}, "16 THz": {"by_the_defects": 200, "by_their_bonds_alone": 230, "in_the_pure_crystal": 19}, "24 THz": {"by_the_defects": 200, "by_their_bonds_alone": 220, "in_the_pure_crystal": 38}}}, "lowest_resonance": {"frequency_THz": 8.9}, "the_guest's_neighbours": [{"to": "1 C", "distance_Å": 1.7, "stretching_constant_eV_per_Å2": 33.7}, {"to": "1 C", "distance_Å": 1.73, "stretching_constant_eV_per_Å2": 31.7}, {"to": "1 C", "distance_Å": 1.79, "stretching_constant_eV_per_Å2": 25.6}, {"to": "2 C", "distance_Å": 1.82, "stretching_constant_eV_per_Å2": 21.8}, {"to": "2 C", "distance_Å": 1.9, "stretching_constant_eV_per_Å2": 15.7}, {"to": "2 C", "distance_Å": 1.94, "stretching_constant_eV_per_Å2": 13.0}], "principal_stiffnesses_against_moving_that_atom_alone_eV_per_Å2": {"Mg": [33.6, 42.7, 84.0]}}, "PBEsol": {"mean_conductivity_at_300_K_W_per_m_K": {"pure": 2220, "1e17 per cm³": 2200, "1e18 per cm³": 2000, "1e19 per cm³": 1190, "1e20 per cm³": 409, "1e21 per cm³": 137}, "defects_per_cm3_that_lower_it_by": {"a tenth": 1e+18, "half": 1.2e+19}, "with_1e20_defects_per_cm3": {"fall_at_300_K_percent": 82, "added_thermal_resistivity_at_300_K_m_K_per_kW": 2.0, "conductivity_at_300_K_with_part_of_the_scattering_W_per_m_K": {"the change of the bonds alone, as if the guest had no mass": 451}, "other_conductivities_W_per_m_K": {"at 200 K": {"pure": 4770, "with_defects": 768}, "at 400 K": {"pure": 1510, "with_defects": 336}, "at 600 K": {"pure": 934, "with_defects": 296}, "with boundaries that limit free paths to 20 nm, at 300 K": {"pure": 79.5, "with_defects": 55.0}, "with boundaries that limit free paths to 100 nm, at 300 K": {"pure": 319, "with_defects": 120}, "with boundaries that limit free paths to 1000 nm, at 300 K": {"pure": 1210, "with_defects": 198}}, "below_which_half_of_the_heat_is_carried_by_relaxation_times_at_300_K": {"frequency_THz": {"pure": 14}, "free_path_nm": {"pure": 490}}, "mean_scattering_rates_of_phonons_at_300_K_per_ns": {"4 THz": {"by_the_defects": 2.6, "by_their_bonds_alone": 1.9, "in_the_pure_crystal": 4.1}, "6 THz": {"by_the_defects": 32, "by_their_bonds_alone": 13, "in_the_pure_crystal": 8.2}, "8 THz": {"by_the_defects": 320, "by_their_bonds_alone": 66, "in_the_pure_crystal": 13}, "12 THz": {"by_the_defects": 250, "by_their_bonds_alone": 270, "in_the_pure_crystal": 19}, "16 THz": {"by_the_defects": 230, "by_their_bonds_alone": 250, "in_the_pure_crystal": 22}, "24 THz": {"by_the_defects": 190, "by_their_bonds_alone": 210, "in_the_pure_crystal": 42}}}, "lowest_resonance": {"frequency_THz": 7.7}, "the_guest's_neighbours": [{"to": "1 C", "distance_Å": 1.72, "stretching_constant_eV_per_Å2": 31.9}, {"to": "1 C", "distance_Å": 1.74, "stretching_constant_eV_per_Å2": 30.7}, {"to": "1 C", "distance_Å": 1.81, "stretching_constant_eV_per_Å2": 23.6}, {"to": "2 C", "distance_Å": 1.82, "stretching_constant_eV_per_Å2": 21.6}, {"to": "2 C", "distance_Å": 1.91, "stretching_constant_eV_per_Å2": 15.0}, {"to": "2 C", "distance_Å": 1.95, "stretching_constant_eV_per_Å2": 12.7}], "principal_stiffnesses_against_moving_that_atom_alone_eV_per_Å2": {"Mg": [32.8, 41.3, 79.1]}}}, "agreement": "At 300 K, 1e20 of these defects per cm³ lower the mean conductivity by 82% in r²SCAN, 80% in HSE06 and 82% in PBEsol. So the methods roughly agree on the added resistivity, whose largest value is 1.28 times the smallest. The lowest resonance is at 8.2 THz in r²SCAN, 8.9 THz in HSE06 and 7.7 THz in PBEsol.", "structure": {"host": {"cell_in_Å": {"r²SCAN": {"a": 3.561}, "HSE06": {"a": 3.543}, "PBEsol": {"a": 3.555}}, "sites_in_r²SCAN": [["C", "8a", 0.125, 0.125, 0.125]], "origin_choice": 2, "starting_structure": "a measured one from the Crystallography Open Database"}, "the_guest's_place_in_r²SCAN_as_fractions_of_the_cell": [0.889, 0.388, 0.794], "nearby_atoms_in_r²SCAN_in_Å_from_the_guest_with_x_along_a_and_y_in_the_plane_of_a_and_b": [["Mg", 0.0, 0.0, 0.0], ["C", 1.18, 1.18, -0.42], ["C", -1.11, -1.1, -0.8], ["C", -0.29, -0.28, -1.76], ["C", 0.9, -0.98, 1.26], ["C", -0.98, 0.91, 1.25], ["C", 1.89, 0.07, 0.33], ["C", 0.06, 1.9, 0.33], ["C", -0.08, -1.94, 0.27], ["C", -1.94, -0.07, 0.27], ["C", -0.05, -0.04, 2.12], ["C", 0.79, -0.99, -2.44], ["C", -0.99, 0.8, -2.44]]}, "notes": {"on all the methods": ["These values are for this defect alone, spread at random, with no clusters or precipitates. The higher concentrations may be far more than the crystal can dissolve.", "Spin–orbit coupling is left out.", "In r²SCAN, the added resistivity at 1e20 per cm³ changes by 1.1% without the finest mesh of wavevectors, by relaxation times, and by 0.13% if the second neighbours' own force constants come from the strain alone.", "In the small supercell, one k-point leaves a force of up to 0.41 eV/Å in r²SCAN on the structure that was relaxed with several. So the defect feels its periodic images strongly there, and the other methods' differences from r²SCAN are less sure.", "The pure crystal's own force constants and scattering rates were calculated once beforehand, in 65 core-hours, which the runs below leave out."]}, "run_times": ["r²SCAN relaxation in VASP (65 atoms): 294 s on 32 vCPUs (AMD EPYC).", "r²SCAN relaxation in VASP, 2 runs (65 to 217 atoms): 30 to 631 s each on 16 vCPUs (AMD EPYC).", "r²SCAN force constants in VASP, 6 runs (65 to 217 atoms): 921 to 1,638 s each on 16 vCPUs (AMD EPYC, Intel Xeon).", "the change in the force constants, and the supercell's stability, 4 runs: 1 to 2 s each on 4 vCPUs (AMD EPYC, Intel Xeon).", "the T-matrix, and the Boltzmann equation in phono3py, 3 runs: 261 to 293 s each on 16 vCPUs (Intel Xeon).", "the scattering's phase shifts, for any resonances, 3 runs: 54 to 80 s each on 16 vCPUs (AMD EPYC, Intel Xeon).", "HSE06 relaxation in VASP (65 atoms): 153 s on 16 vCPUs (AMD EPYC).", "HSE06 force constants in VASP (65 atoms): 2,885 s on 16 vCPUs (AMD EPYC).", "PBEsol relaxation in VASP (65 atoms): 26 s on 16 vCPUs (Intel Xeon).", "PBEsol force constants in VASP (65 atoms): 325 s on 16 vCPUs (AMD EPYC)."]}